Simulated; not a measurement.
{"formula": "LuTaO4", "space_group": "C2/c", "property": "point defect", "of": {"defect": "O vacancy", "site": ["O", "8f", 0.246, 0.4684, 0.2173]}, "method": {"name": "HSE06 supercell at one k-point, with the atoms held where r²SCAN left them after a search in PBEsol, and corrected for its size, with a higher spin's energy counted from its closed shell's by a second code", "program": "VASP 6.6.1, with our DFT code for the band gap and the permittivities, our DFT code for the energy of a higher spin against its closed shell, and pydefect 0.10.1 for the correction", "known_error": "Seven anion vacancies' levels were 0.5 eV from measured ones on average. None of those checks against measurement had a state whose energy was counted from its closed shell's by a second code, as one is here."}, "notes": ["Charges from +2 to −2 were calculated, in a supercell of 60 atoms whose images lie 9.7 Å apart. There, at one mean-value k-point, away from Γ, VASP relaxed eleven defect structures with PBEsol, and then, with r²SCAN, the best at each charge that the defect held. A relaxation stops, often at its first step in the second functional, once it is predicted to gain under 4 meV more in the first or 8 meV in the second, and that gain is counted. One that runs out of steps may have up to 50 meV left. The size correction (after Kumagai and Oba) uses a static permittivity of 14 to 29 by axis. Of two sites it is on the one that is lowest at a charge of +2, by 0.16 eV in PBEsol. Its other charges were started only there, and on another site its levels may differ.", "The remaining notes are on the crystal's structure and ground state.", "In a wide-gap oxide of Ti, V, Nb, Ta, Mo or W, the gap in r²SCAN is typically 0 to 15% below the measured edge of absorption, by our tests."], "caution": "Some of these results are doubtful; see the notes after them.", "values": {"host_band_gap_eV": 5.72, "stable_charges": [2, 1, 0, -1, -2], "transition_levels": [{"charges": "+2/+1", "above_valence_band_eV": 3.61, "below_conduction_band_eV": 2.1}, {"charges": "+1/0", "above_valence_band_eV": 3.84, "below_conduction_band_eV": 1.88}, {"charges": "0/-1", "above_valence_band_eV": 5.17, "below_conduction_band_eV": 0.55}, {"charges": "-1/-2", "above_valence_band_eV": 5.56, "below_conduction_band_eV": 0.16}]}, "structure": {"cell": {"a": 6.918, "b": 10.831, "c": 5.025, "beta": 131.04}, "sites": [["Lu", "4e", 0, 0.1314, 0.25], ["Ta", "4e", 0, 0.6033, 0.25], ["O", "8f", 0.1612, 0.2887, 0.6608], ["O", "8f", 0.246, 0.4684, 0.2173]], "relaxed_in": "r²SCAN", "starting_structure": "a calculated one from the Materials Project"}, "ground_state": {"method": "r²SCAN", "program": "our DFT code", "energy_above_hull_meV_per_atom": 0, "magnetic_order": "none"}, "notes_on_the_results": {"notes": ["VASP then ran HSE06 on five of the defect's structures and on the perfect cell, with the atoms held. Those are the states that were stable in r²SCAN or might become so, and the hybrid hasn't tested any other charge. The valence-band top is the perfect cell's highest level, moved by r²SCAN's step from its k-point to the true top, and the gap of 5.7 eV is HSE06's by our DFT code. These values leave out spin–orbit coupling, which narrows the ground state's gap by 0.05 eV.", "As the Fermi level rises through the gap, the defect's charge goes from +2 to +1, then 0, then −1, then −2. (+2/+1) lies 3.61 eV above the valence-band top and 2.10 eV below the conduction-band bottom. (+1/0) lies 3.84 eV above the valence-band top and 1.88 eV below the conduction-band bottom. (0/−1) lies 5.17 eV above the valence-band top and 0.55 eV below the conduction-band bottom. (−1/−2) lies 5.56 eV above the valence-band top and 0.16 eV below the conduction-band bottom.", "At a charge of +2, its 2 nearest Ta (at first 1.94 to 2.33 Å away) move by 0.1 to 0.5 Å outwards, and its nearest Lu (at first 2.29 Å away) moves about 0.15 Å outwards. At a charge of +1, with one unpaired electron and 64% of the atoms' spin on one Ta, its 2 nearest Ta (at first 1.94 to 2.33 Å away) move about 0.1 Å outwards, and its nearest Lu (at first 2.29 Å away) moves about 0.1 Å outwards. At a charge of 0, its 2 nearest Ta (at first 1.94 to 2.33 Å away) move by under 0.05 Å on average, and its nearest Lu (at first 2.29 Å away) moves by under 0.05 Å on average. At a charge of −1, with one unpaired electron and 67% of the atoms' spin on one Ta, its 2 nearest Ta (at first 1.94 to 2.33 Å away) move about 0.1 Å inwards, and its nearest Lu (at first 2.29 Å away) moves about 0.05 Å inwards. At a charge of −2, with two unpaired electrons and 67% of the atoms' spin on two Ta, its 2 nearest Ta (at first 1.94 to 2.33 Å away) move about 0.15 Å inwards, and its nearest Lu (at first 2.29 Å away) moves about 0.05 Å inwards.", "Where a closed shell's last filled and first empty orbitals lay close in energy and were at least partly localised, our DFT code relaxed it in r²SCAN both without spin and as a triplet. For the charge of −2, where they lay 0.51 eV apart, the triplet was then relaxed in VASP too, and there it lies 0.09 eV lower than the closed shell, and so takes its place. So the spin at −2 is unsure in r²SCAN. Our DFT code then ran HSE06 on both spins, each held at its own structure in r²SCAN. The higher spin's energy is VASP's for the closed shell plus our DFT code's difference, and its atoms' spins are our DFT code's, by Hirshfeld's partition. In HSE06 the triplet at −2 is 0.18 eV lower than the closed shell, and takes its place. No state with opposed spins and no net moment was sought.", "That near the conduction-band bottom, and at so high a charge, (−1/−2) may not lie in the gap at all, given the error of the correction for the cell's size.", "Each charge's spin was chosen in PBEsol, unless a triplet was run as above, and at a k-point that splits degenerate levels, so a higher one may be the true one.", "The charge +1 is stable by only 0.11 eV, which is within this method's error, so it may not be stable at all. In the study in r²SCAN, the last electron at a charge of −1 and −2 is bound hardly more deeply, if at all, than one that traps itself in the perfect crystal, which gains 0.64 eV with its self-interaction avoided. So it may belong or pass to the host, and those charges may not be stable. In such a compound of Ta, HSE06's gap may be too wide as well as too narrow, and the levels' depths err with it.", "Another form of this crystal is 3 meV per atom lower, so this one may be unstable to a distortion that this supercell can't hold."]}, "run_times": {"this_property": ["Our DFT code, r²SCAN single point (12 atoms, 75 k-points): 8 s on 4 vCPUs (AMD EPYC).", "Our DFT code, HSE06 single point with band energies (12 atoms, 45 k-points, bands at 4 k-points): 45 s on 16 vCPUs (AMD EPYC).", "Our DFT code, r²SCAN single point with band energies (12 atoms, 147 k-points, bands at 4 k-points): 12 s on 4 vCPUs (AMD EPYC).", "Our DFT code, r²SCAN DFPT Γ-point phonons, permittivity and Born charges with their ground state (12 atoms, 75 k-points, further k-points of its own for the field's response): 20 s on 16 vCPUs (AMD EPYC).", "pydefect, finite-size charge corrections, 20 runs: 2 to 4 s each on 4 vCPUs (AMD EPYC), summing to 58 s.", "Our DFT code, r²SCAN relaxation of a supercell's atoms, to compare its spins, 2 runs (59 atoms, 1 k-point): 3.2 min (3 steps) and 9.3 min (spin-polarised, 5 steps) on 4 vCPUs (Intel Xeon).", "Our DFT code, HSE06 single point of a supercell, to compare its spins, 2 runs (59 atoms, 1 k-point): 3.0 min and 6.0 min (spin-polarised) on 4 vCPUs (Intel Xeon).", "Its runs, timed or not, include those on the perfect crystal, and the semilocal search for the defect's structures."]}}